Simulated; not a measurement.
{"title": "CH₃* + H* → CH₄(g), at facing atoms of two dimer rows (Ge–CH₃ and Sn–H) on otherwise H-covered Ge(001)-2×1", "sort": "recombinative desorption", "process": "epitaxy on Ge from the vapour, or its doping, pretreatment or contamination", "equation": "CH₃* + H* → CH₄(g)", "surface": "H-covered Ge(001)-2×1: rows of dimers, eight to a cell. Each dangling bond bears H, except at the reacting site. The site is facing atoms of two dimer rows (Ge and Sn), of which the first bears CH₃ and the second H. In the equation, * marks a group on the surface.", "series": [{"series": "recombinative desorption, as the reaction changes (crystal: Ge; face: (001)-2×1; cover of the other sites: H; site: facing atoms of two dimer rows; site's atoms: Ge and Sn)", "what_changes": "the reaction", "here": "CH₃* + H* → CH₄(g), at facing atoms of two dimer rows (Ge–CH₃ and Sn–H)"}, {"series": "recombinative desorption, as the site's atoms change (reaction: CH₃* + H* → CH₄(g); crystal: Ge; face: (001)-2×1; cover of the other sites: H; site: facing atoms of two dimer rows)", "what_changes": "the site's atoms", "here": "at facing atoms of two dimer rows (Ge–CH₃ and Sn–H)"}, {"series": "recombinative desorption, as the site changes (reaction: CH₃* + H* → CH₄(g); crystal: Ge; face: (001)-2×1; cover of the other sites: H; site's atoms: Ge and Sn)", "what_changes": "the site", "here": "at facing atoms of two dimer rows (Ge–CH₃ and Sn–H)"}, {"series": "recombinative desorption, as the cover of the other sites changes (reaction: CH₃* + H* → CH₄(g); crystal: Ge; face: (001)-2×1; at facing atoms of two dimer rows (Ge–CH₃ and Sn–H))", "what_changes": "the cover of the other sites", "here": "H"}], "method": {"slab": "The slab has 7 atomic layers, and was built at the bulk's r²SCAN+rVV10 lattice constants. Its lowest two layers are held, as is the underside's ending of H. The top's reconstruction and cover were chosen, and weren't tested against others. For this record DFT relaxed all but the 64 held atoms of the slab's 163 (SnGe₁₁₁CH₅₀), in a periodic cell of 16.00 by 16.00 Å at 90° (2.56 nm²) that is 25 Å high.", "dft": "Plane-wave PAW DFT in our DFT code, with a cutoff of 510 eV (around which the plane waves fade out), the single k-point (0.25, 0.25), Gaussian smearing of 0.02 eV and a dipole correction. Each gas is one molecule in a box, at the same cutoff. Structures were converged on r²SCAN+rVV10's own forces, to 0.03 eV/Å unless a doubt says otherwise, by our optimiser, in which a learned potential only chooses the next point. Each energy is then a single point with a search for lower electronic states, magnetic ones included. The values in HSE06-D3(BJ), rev-vdW-DF2 and RPBE are such single points on r²SCAN+rVV10's structures, and not those methods' own minima or saddles. RPBE has no dispersion term, so can put a state that dispersion binds, as it does a large adsorbed molecule, far too high.", "search": "Paths were searched with the potential PET-MAD (PET-MAD-S 1.6, learned from r²SCAN without spin), with D3(BJ) added. From 1 choice of reacting atoms it relaxed 97 poses with the bonds half made, tried to climb from 3 of them to saddles, and drove the bonds from 10 other starts, and found 10 paths, repeats included. One of the lowest paths was then tried in DFT. Each saddle has a negative curvature in DFT, and was followed down on both sides. A lower path, or another reaction altogether, may exist.", "clusters": "A value “on a cluster” is the slab's in HSE06-D3(BJ), plus the named method's less HSE06-D3(BJ)'s on CH22Ge10Sn, which is cut from each structure around the reacting atoms, with H on its 16 cut bonds. A gas is its own cluster. Those runs are our DFT code's, all-electron and scalar-relativistic, with the functionals in x2c-TZVPPall with added diffuse functions, and with no counterpoise correction. Whatever the cluster leaves out, such as most of a molecule's binding by dispersion, stays the hybrid's. As a test of the cut, the change from r²SCAN+rVV10 to HSE06-D3(BJ) in the barrier differs by 0.02 eV between cluster and slab, or 1% of that value.", "zero_point_terms": "They are harmonic, from the vibrations of 15 atoms at and around the reacting bonds, with all the others held. Each is for r²SCAN+rVV10's own states, and needn't suit a method whose value is between others."}, "known_errors": ["This sort of step missed our check against measurements. Against 6 measured barriers to the desorption of H₂ from Si, Ge and diamond, and of HCl and HBr from Ge, with zero-point terms added and the lowest of our mechanisms for each, r²SCAN+rVV10 was off by 0.33 eV on average (15% of their mean size), and too high in 4. On the same structures the error was 0.34 eV (15%) in HSE06-D3(BJ), 0.43 eV (19%) in rev-vdW-DF2, 0.49 eV (21%) in RPBE. Of 8 differences over 0.3 eV between those cases, r²SCAN+rVV10 had the right sign in 8, and was off by 0.63 eV (39%) on average. Most of the references rest on desorption peaks with an assumed prefactor, and are uncertain by about 15%. The largest misses, on diamond, are each for one mechanism. ", "In 94 random steps of this kind, a second search with two to four times the tries found a path more than 0.1 eV lower, or one with no barrier, in 6, where barriers averaged 1.0 eV. Six slower ones hadn't ended, and neither search can find a mechanism that wasn't among its routes.", "On our structures, mostly of non-metals, VASP's single points repeated 133 of r²SCAN+rVV10's barriers to 0.008 eV on average (1% of their mean size), and 159 reaction energies to 0.012 eV (1%). A finer k-mesh moved such values by under 0.01 eV on average (under 1%), and by 0.17 eV at most.", "Energies are electronic ones, extrapolated to no smearing, with no zero-point, thermal or entropy terms and no spin–orbit coupling. They hold for this slab and coverage, and the slab's size wasn't varied for this case."], "reacting_bonds": {"site_and_mechanism": "the two groups join and leave", "bonds_to_form": ["C160–H159"], "bonds_to_break": ["Ge11–C160", "Sn10–H159"]}, "outcome": "One saddle was found on the path.", "values": [{"quantity": "barrier", "definition": "The energy of the saddle less that of the surface before the step.", "eV": {"r²SCAN+rVV10": 2.01, "HSE06-D3(BJ)": 2.18, "rev-vdW-DF2": 1.76, "RPBE": 1.93, "ωB97M-V on a cluster": 2.69}, "agreement": "The slab's 3 methods with dispersion span 0.42 eV, or 21% of r²SCAN+rVV10's value.", "zero_point_term_to_add_eV": {"r²SCAN+rVV10": -0.05}}, {"quantity": "reverse barrier", "definition": "The energy of the saddle less that of the path's end.", "eV": {"r²SCAN+rVV10": 1.16, "HSE06-D3(BJ)": 1.29, "rev-vdW-DF2": 1.06, "RPBE": 1.3, "ωB97M-V on a cluster": null}, "agreement": "The slab's 3 methods with dispersion span 0.23 eV, or 20% of r²SCAN+rVV10's value.", "zero_point_term_to_add_eV": {"r²SCAN+rVV10": -0.11}}, {"quantity": "reaction energy", "definition": "The energy of the products apart less that of the surface before the step. It's negative where the step releases energy. The surface after is the lowest of 3 relaxed forms.", "eV": {"r²SCAN+rVV10": 0.99, "HSE06-D3(BJ)": 1.07, "rev-vdW-DF2": 0.83, "RPBE": 0.52, "ωB97M-V on a cluster": null}, "agreement": "The slab's 3 methods with dispersion agree on the sign, and span 0.24 eV, or 24% of r²SCAN+rVV10's value. RPBE, without dispersion, has the same sign as r²SCAN+rVV10.", "zero_point_term_to_add_eV": {"r²SCAN+rVV10": 0.04}}, {"quantity": "reaction energy before anything leaves", "definition": "The energy of the path's end less that of the surface before the step.", "eV": {"r²SCAN+rVV10": 0.85, "HSE06-D3(BJ)": 0.89, "rev-vdW-DF2": 0.7, "RPBE": 0.63, "ωB97M-V on a cluster": null}, "agreement": "The slab's 3 methods with dispersion agree on the sign, and span 0.19 eV, or 22% of r²SCAN+rVV10's value. RPBE, without dispersion, has the same sign as r²SCAN+rVV10.", "zero_point_term_to_add_eV": {"r²SCAN+rVV10": 0.06}}, {"quantity": "desorption energy of what leaves", "definition": "The energy of the products apart less that of the path's end. It includes the surface's relaxation afterwards, and no barrier to it was searched for.", "eV": {"r²SCAN+rVV10": 0.14, "HSE06-D3(BJ)": 0.19, "rev-vdW-DF2": 0.13, "RPBE": -0.11, "ωB97M-V on a cluster": null}, "agreement": "The slab's 3 methods with dispersion agree on the sign, and span 0.06 eV, or 43% of r²SCAN+rVV10's value. RPBE, without dispersion, has the opposite sign to r²SCAN+rVV10.", "zero_point_term_to_add_eV": {"r²SCAN+rVV10": -0.02}}], "rate_constants": {"about": "log₁₀ of rates in s⁻¹ over one saddle at one site, by harmonic transition-state theory. Each takes its method's energies, and r²SCAN+rVV10's quantum vibrations of the atoms that the zero-point terms cover, with those under 50 cm⁻¹ raised to that. The spread is that of the methods with dispersion. It isn't the whole error, since tunnelling, other paths, anharmonic motion and the other atoms' entropy are left out. None is given where a barrier is too low for the theory, or from a molecule that the method binds by under 3kT. They haven't been checked against measurements, and aren't rates of growth or etching.", "tables": [{"of": "From the surface before the step over the saddle.", "rates": [{"celsius": 300, "log10_per_second": {"r²SCAN+rVV10": -4.4, "HSE06-D3(BJ)": -5.9, "rev-vdW-DF2": -2.1, "RPBE": -3.7, "ωB97M-V on a cluster": -10.4}, "spread_in_decades": 8.3}, {"celsius": 400, "log10_per_second": {"r²SCAN+rVV10": -1.8, "HSE06-D3(BJ)": -3.0, "rev-vdW-DF2": 0.1, "RPBE": -1.2, "ωB97M-V on a cluster": -6.9}, "spread_in_decades": 7.0}, {"celsius": 500, "log10_per_second": {"r²SCAN+rVV10": 0.2, "HSE06-D3(BJ)": -0.9, "rev-vdW-DF2": 1.8, "RPBE": 0.7, "ωB97M-V on a cluster": -4.3}, "spread_in_decades": 6.1}]}, {"of": "Backwards from the path's end over the saddle. The molecule can desorb instead, so this doesn't rank gases by how readily they react.", "rates": [{"celsius": 300, "log10_per_second": {"r²SCAN+rVV10": null, "HSE06-D3(BJ)": -0.3, "rev-vdW-DF2": null, "RPBE": null}}]}]}, "notes": ["ωB97M-V on a cluster gave no energy for the path's end and the surface after the step. A closed shell or a doublet on the cluster can't stand for the slab's spin."], "states": {"about": "All of these are r²SCAN+rVV10's, unless a key names another method. An atom's number is its place in the cell, and a bonded neighbour is any atom within about 1.3 times the sum of the covalent radii, which at a saddle can be a mere contact. Energies count from the surface before the step, with any arriving gas far away. An imaginary wavenumber is from DFT's curvature along a direction that the optimiser's model gave, so its size is a lower limit. Stiff vibrations are the harmonic ones above 1300 cm⁻¹, of the atoms around the reacting bonds alone. Bader's charges are left out where their basins were doubtful, and on a slab with covalent bonds between like atoms, where their signs can mislead. Löwdin's are on another scale, and are too positive by the electrons that their orbitals miss, as their mean shows. Atoms' moments are Hirshfeld's. A slab's gap and edges are those of the whole thin slab at its k-points, surface states and underside included, so they aren't the material's own. Those points omit Γ, so they can overstate even the slab's gap, and serve only to compare states. Where a molecule has no bound empty level, its LUMO is a state of its box. The dipole is the whole cell's, and is positive where its positive end is on top.", "in_order": [{"state": "the surface before the step", "is": "a minimum", "energy_eV": 0.0, "lengths_Å": {"C160–H159": 4.14, "Ge11–C160": 1.97, "Sn10–H159": 1.72}, "stiff_vibrations_per_cm": [1447, 1451, 1841, 2039, 2051, 3037, 3126, 3130], "bonded_neighbours_Å": {"Sn10": "H159 1.72, Ge26 2.61, Ge22 2.61, Ge9 2.67", "Ge11": "C160 1.97, Ge23 2.45, Ge27 2.45, Ge12 2.50", "H159": "Sn10 1.72", "C160": "H162 1.09, H163 1.09, H161 1.09, Ge11 1.97"}, "loewdin_charges_e": {"Sn10": 0.33, "Ge11": 0.3, "H159": -0.08, "C160": -0.67, "mean of all atoms": 0.03}, "gap_eV": {"r²SCAN+rVV10": 1.78, "HSE06-D3(BJ)": 2.17}, "band_edges_from_the_vacuum_eV": {"r²SCAN+rVV10": {"highest_filled": -5.04, "lowest_empty": -3.26}, "HSE06-D3(BJ)": {"highest_filled": -5.22, "lowest_empty": -3.05}}, "dipole_e_Å": 0.3}, {"state": "the path's start", "is": "a minimum", "energy_eV": 0.0, "lengths_Å": {"C160–H159": 4.14, "Ge11–C160": 1.97, "Sn10–H159": 1.72}}, {"state": "the saddle", "is": "a saddle", "energy_eV": 2.01, "lengths_Å": {"C160–H159": 1.49, "Ge11–C160": 2.41, "Sn10–H159": 1.97}, "angles_deg": {"Ge11–C160–H159": 158, "Sn10–H159–C160": 140}, "imaginary_wavenumber_per_cm": 1108, "stiff_vibrations_per_cm": [1346, 1373, 2045, 2048, 3072, 3249, 3273], "bonded_neighbours_Å": {"Sn10": "H159 1.97, Ge26 2.64, Ge22 2.64, Ge9 2.72", "Ge11": "C160 2.41, Ge27 2.45, Ge23 2.45, Ge12 2.57", "H159": "Sn10 1.97", "C160": "H163 1.08, H161 1.08, H162 1.08, Ge11 2.41"}, "loewdin_charges_e": {"Sn10": 0.22, "Ge11": 0.11, "H159": 0.06, "C160": -0.58, "mean of all atoms": 0.03}, "gap_eV": {"r²SCAN+rVV10": 1.08, "HSE06-D3(BJ)": 1.39}, "dipole_e_Å": 0.37}, {"state": "the path's end", "is": "a minimum", "energy_eV": 0.85, "lengths_Å": {"C160–H159": 1.09, "Ge11–C160": 4.13, "Sn10–H159": 3.6}, "bonded_neighbours_Å": {"Sn10": "Ge22 2.64, Ge26 2.64, Ge9 2.70", "Ge11": "Ge23 2.46, Ge27 2.46, Ge12 2.52", "H159": "C160 1.09", "C160": "H161 1.09, H159 1.09, H162 1.09, H163 1.09"}, "loewdin_charges_e": {"Sn10": 0.21, "Ge11": 0.02, "H159": 0.2, "C160": -0.64, "mean of all atoms": 0.03}, "moments_muB": {"cell": 0.0, "Ge11": 0.52, "Sn10": -0.51}, "gap_eV": {"r²SCAN+rVV10": 0.74, "HSE06-D3(BJ)": 1.04}, "dipole_e_Å": 0.21}, {"state": "the surface after the step", "is": "a minimum", "stiff_vibrations_per_cm": [2046, 2049], "bonded_neighbours_Å": {"Sn10": "Ge26 2.64, Ge22 2.64, Ge9 2.70", "Ge11": "Ge23 2.46, Ge27 2.46, Ge12 2.52"}, "loewdin_charges_e": {"Sn10": 0.21, "Ge11": 0.02, "mean of all atoms": 0.03}, "moments_muB": {"cell": 0.0, "Ge11": 0.54, "Sn10": -0.53}, "gap_eV": {"r²SCAN+rVV10": 0.71, "HSE06-D3(BJ)": 1.01}, "band_edges_from_the_vacuum_eV": {"r²SCAN+rVV10": {"highest_filled": -4.98, "lowest_empty": -4.27}, "HSE06-D3(BJ)": {"highest_filled": -5.12, "lowest_empty": -4.11}}, "dipole_e_Å": 0.18}, {"state": "the leaving gas", "is": "a molecule of CH₄", "lengths_Å": {"C160–H159": 1.09}, "bonded_neighbours_Å": {"H159": "C160 1.09", "C160": "H163 1.09, H161 1.09, H159 1.09, H162 1.09"}, "loewdin_charges_e": {"H159": 0.21, "C160": -0.65, "mean of all atoms": 0.04}, "homo_lumo_gap_eV": {"r²SCAN+rVV10": 9.74, "HSE06-D3(BJ)": 10.18}}]}, "structures": {"about": "Positions in Å of the reacting groups and the atoms that hold them, with the vacuum along +z. The slab is periodic in its plane, so two bonded atoms may be printed a cell apart. The minima and saddles are r²SCAN+rVV10's.", "the path's start": "Ge9 0.61 8.00 15.39; Sn10 3.27 8.00 15.54; Ge11 8.74 8.00 15.36; Ge12 11.24 8.00 15.33; Ge22 3.91 5.93 14.07; Ge23 8.12 6.01 14.07; Ge26 3.91 10.07 14.07; Ge27 8.12 9.99 14.07; H159 3.88 8.00 17.15; C160 8.01 8.00 17.19; H161 8.35 7.11 17.72; H162 8.35 8.89 17.72; H163 6.93 8.00 17.15", "the saddle": "Ge9 0.65 8.00 15.45; Sn10 3.37 8.00 15.67; Ge11 8.60 8.00 15.34; Ge12 11.17 8.00 15.40; Ge22 3.91 5.98 14.07; Ge23 8.12 6.00 14.01; Ge26 3.91 10.03 14.08; Ge27 8.12 10.00 14.01; H159 5.03 8.00 16.72; C160 6.50 8.00 16.52; H161 6.66 7.07 17.05; H162 6.65 8.95 17.02; H163 6.28 7.98 15.47", "the path's end": "Ge9 0.59 8.00 15.39; Sn10 3.28 8.01 15.62; Ge11 8.75 8.00 15.37; Ge12 11.27 8.00 15.33; Ge22 3.91 5.95 14.09; Ge23 8.11 6.00 14.08; Ge26 3.92 10.06 14.08; Ge27 8.11 10.00 14.08; H159 4.97 6.12 18.17; C160 6.00 6.11 17.79; H161 6.58 5.39 18.36; H162 6.44 7.10 17.90; H163 5.99 5.83 16.74"}, "run_times": ["relaxations with the learned potential PET-MAD and D3(BJ) (163 atoms): 56 s on 8 vCPUs (AMD EPYC).", "search for the step's paths with the learned potential PET-MAD and D3(BJ) (163 atoms): 3,475 s on 16 vCPUs (AMD EPYC).", "r²SCAN+rVV10 relaxation in our DFT code, with the learned potential PET-MAD choosing the steps, 4 runs (158 to 163 atoms): 253 to 583 s each on 16 vCPUs (AMD EPYC, Intel Xeon).", "r²SCAN+rVV10 single point in our DFT code, with a search for lower electronic states, 8 runs (158 to 163 atoms): 343 to 1,504 s each on 16 vCPUs (AMD EPYC, AMD EPYC 9755, Intel Xeon).", "r²SCAN+rVV10 search for saddles and their ends in our DFT code, with the learned potential PET-MAD choosing the steps (163 atoms): 6,068 s on 16 vCPUs (Intel Xeon).", "r²SCAN+rVV10 relaxation of a molecule in our DFT code, with the learned potential PET-MAD choosing the steps (5 atoms): 50 s on 8 vCPUs (Intel Xeon).", "r²SCAN+rVV10 single point of a molecule in our DFT code, with a search for lower electronic states (5 atoms): 17 s on 8 vCPUs (AMD EPYC).", "rev-vdW-DF2 single point of a molecule in our DFT code, with a search for lower electronic states (5 atoms): 35 s on 8 vCPUs (Intel Xeon).", "RPBE single point of a molecule in our DFT code, with a search for lower electronic states (5 atoms): 7 s on 8 vCPUs (AMD EPYC).", "HSE06-D3(BJ) single point of a molecule in our DFT code, with a search for lower electronic states (5 atoms): 36 s on 8 vCPUs (Intel Xeon).", "rev-vdW-DF2 single point in our DFT code, with a search for lower electronic states (163 atoms): 490 s on 16 vCPUs (Intel Xeon).", "RPBE single point in our DFT code, with a search for lower electronic states (163 atoms): 314 s on 16 vCPUs (Intel Xeon).", "HSE06-D3(BJ) single point in our DFT code, with a search for lower electronic states (163 atoms): 46 s on one H100.", "rev-vdW-DF2 single points on 3 structures in our DFT code, with a search for lower electronic states (163 atoms): 904 s on 16 vCPUs (AMD EPYC).", "RPBE single points on 3 structures in our DFT code, with a search for lower electronic states (163 atoms): 1,933 s on 16 vCPUs (Intel Xeon).", "HSE06-D3(BJ) single points on 3 structures in our DFT code, with a search for lower electronic states (163 atoms): 128 s on one H100.", "r²SCAN+rVV10 force constants by finite differences in our DFT code, 4 runs (158 to 163 atoms): 3,434 to 9,222 s each on 16 vCPUs (AMD EPYC, Intel Xeon).", "r²SCAN+rVV10 force constants by finite differences in our DFT code (5 atoms): 157 s on 8 vCPUs (Intel Xeon).", "single points of a molecule or a capped cluster in HSE06-D3(BJ), ωB97M-V, r²SCAN+rVV10, in a triple-zeta basis, in our DFT code, 2 runs (34 atoms): 64 to 180 s each on 16 vCPUs (Intel Xeon, Intel Xeon Platinum 8259CL).", "single points of a molecule or a capped cluster in HSE06-D3(BJ), ωB97M-V, r²SCAN+rVV10, in a triple-zeta basis, in our DFT code (5 atoms): 6 s on 8 vCPUs (Intel Xeon)."]}